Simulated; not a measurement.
{"formula": "Li2AgAuI4", "space_group": "I-42m", "property": "effective masses", "method": {"name": "r²SCAN+rVV10 without spin–orbit coupling or phonons, as the bare bands' conductivity masses, averaged over each edge's carriers at 300 K", "program": "The DFT code and BoltzTraP2 26.3.1", "known_error": "In our tests against HSE06 with spin–orbit coupling, r²SCAN's mean masses were 8% off for the electrons of 12 semiconductors and 13% off for the holes of nine, which were mostly too light."}, "notes": ["A carrier's mass is the harmonic mean over directions.", "The distance to the next band is the least at one k-point, among the states within 0.1 eV of the edge.", "Spin–orbit coupling on its heavy atoms can change the masses markedly.", "Spin–orbit coupling splits a degenerate valence top, and can make the holes' density-of-states mass lighter.", "The remaining notes are on the crystal's structure and ground state.", "r²SCAN+rVV10 puts Cu's and Ag's filled d levels too high, so such a compound's gap is typically 1 to 2 eV too narrow, and can close.", "With spin–orbit coupling a gap in r²SCAN+rVV10 is usually too narrow, so it needn't be nearer the real one than the gap without."], "values": {"electron_mass_mₑ": 0.28, "electron_masses_by_direction_mₑ": {"in the ab plane": 0.27, "along c": 0.31}, "electron_density_of_states_mass_mₑ": 0.27, "effective_density_of_conduction_states_at_300_K_per_cm3": 3.6e+18, "conduction_bottom_at": "Γ", "distance_to_the_next_conduction_band_eV": 1.72, "hole_mass_mₑ": 1.1, "hole_masses_by_direction_mₑ": {"in the ab plane": 0.96, "along c": 1.5}, "hole_density_of_states_mass_mₑ": 1.9, "effective_density_of_valence_states_at_300_K_per_cm3": 6.7e+19, "valence_top_at": "Γ", "distance_to_the_next_valence_band_eV": 0.0}, "structure": {"cell": {"a": 6.472, "c": 12.496}, "sites": [["Li", "4d", 0, 0.5, 0.25], ["Ag", "2a", 0, 0, 0], ["Au", "2b", 0, 0, 0.5], ["I", "8i", 0.2478, 0.2478, 0.3699]], "relaxed_in": "r²SCAN+rVV10", "starting_structure": "a calculated one from the Alexandria database"}, "ground_state": {"method": "r²SCAN+rVV10", "program": "dft", "energy_above_hull_meV_per_atom": 71, "magnetic_order": "none"}, "notes_on_the_results": {"notes": ["Two bands meet at the valence top, to within 5 meV."]}, "run_times": {"this_property": ["r²SCAN+rVV10 single point with band energies, 2 runs (8 atoms, 32 k-points): 17 s (bands at 27 k-points) and 23 s (bands at 43 k-points) on 4 vCPUs (Intel Xeon).", "r²SCAN+rVV10 single point with band energies, 4 runs (8 atoms, 32 k-points): from 29 s (bands at 215 k-points) to 56 s (bands at 320 k-points) on 16 vCPUs (Intel Xeon), summing to 2.6 min.", "BoltzTraP2, band interpolation and Boltzmann transport (8 atoms, 4 bands, 406 irreducible k-points): 9 s on 4 vCPUs (Intel Xeon).", "Together these used 45 vCPU-minutes."]}}